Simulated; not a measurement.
{"formula": "Gd3Pd2", "space_group": "P2_1/c", "property": "magnetic ground state among collinear orders", "method": {"name": "r²SCAN", "program": "dft", "known_error": "On compounds whose moments are Gd's in our tests, it told rightly whether a magnet has a net moment or is an antiferromagnet in 74 of 88, and gave a net moment to 14 of the 68 antiferromagnets. Its competing phases and elements may have used one too. Put on one zero, their energies agreed within 0.13 meV per atom in nine of ten, but about one magnetic run in fifty ended in another state."}, "notes": ["The moments are spins alone, and a site's is that within a sphere whose radius is about 0.4 of its atom's shortest bond.", "A label such as Gd1 counts that element's sites, in the structure's order.", "r²SCAN can choose the wrong magnetic order in a metal."], "caution": "Some of these results are doubtful; see the notes after them.", "structure": {"cell": {"a": 4.024, "b": 8.155, "c": 7.473, "beta": 90.51}, "sites": [["Gd", "2a", 0, 0, 0], ["Gd", "4e", 0.4963, 0.1706, 0.3408], ["Pd", "4e", 0.0046, 0.628, 0.868]], "relaxed_in": "r²SCAN", "starting_structure": "a calculated one from the Materials Project"}, "values": {"magnetic_order": "antiferromagnetic", "kind_of_order_is_decided_in_this_method": false, "net_moment_μB_per_formula_unit": 0.0, "site_moments_μB": {"Gd1": [7.2, -7.2], "Gd2": [7.19, -7.19]}, "list_of_orders": [{"order": "the ground state's order (spins opposed in half of the Gd1–Gd2 pairs at 3.55 Å, all of the Gd2–Gd2 pairs at 3.65 Å, all of the Gd1–Gd1 pairs at 4.02 Å and none at 5.53 Å)", "energy_meV_per_magnetic_atom": -7.8}, {"order": "parallel spins", "energy_meV_per_magnetic_atom": 0}, {"order": "spins opposed in half of the Gd1–Gd2 pairs at 3.55 Å, all of the Gd2–Gd2 pairs at 3.65 Å, all of the Gd1–Gd1 pairs at 4.02 Å and half at 5.53 Å", "energy_meV_per_magnetic_atom": 2.0}, {"order": "spins opposed in all of the Gd1–Gd2 pairs at 3.55 Å, none of the Gd2–Gd2 pairs at 3.65 Å, none of the Gd1–Gd1 pairs at 4.02 Å and none at 5.53 Å", "energy_meV_per_magnetic_atom": 27}]}, "ground_state": {"method": "r²SCAN", "program": "dft", "energy_above_hull_meV_per_atom": 35}, "notes_on_the_results": {"notes": ["By their coarse meshes of k-points, the list's energies can be several meV off.", "The crystal's structure is within 0.1 Å of space group Pbam.", "The crystal's relaxation began in space group P4/mbm with 10 atoms in the primitive cell, and didn't keep that symmetry.", "Another structure of this formula, one built by analogy with a form of Gd₃Ni₂, in space group C2/m, lies 22 meV per atom below the crystal.", "The magnetic order is undecided, since the lowest states are too close to rank with confidence. One of them has a net moment of 23.6 μB per formula unit, and the values are for another. Spins are parallel out to 3.51 Å, and opposed in 2/3 of the Gd1–Gd2 pairs at 3.56 Å and in all of the Gd2–Gd2 pairs at 3.66 Å.", "This is the lowest state found from 23 collinear starts. The list's distances and energies, per Gd, are from rougher runs with fewer k-points, on one structure from earlier in the search, far from the final one. With the two compared states relaxed and with the full k-points, this state lies 2.1 meV per Gd below parallel spins. The list leaves out further states, from +5.4 up."]}}